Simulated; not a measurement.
{"formula": "Sr6ScGa(BO3)6", "space_group": "R-3", "property": "shifts of the vibrations at Γ with pressure", "method": {"name": "harmonic modes at Γ, from force constants by perturbation theory in r²SCAN, in cells with 2% less and more volume, with the shape and atoms relaxed", "program": "The DFT code, with our own scripts for the modes and their slopes", "known_error": "In our tests on 14 insulators without moments, half of 62 measured slopes, all under 10 cm⁻¹ per GPa, were met within 0.4, and nine in ten within 1.1."}, "notes": ["A Grüneisen parameter is −d ln ν/d ln V, and a slope is that times the frequency over the bulk modulus, both at zero pressure and 0 K.", "In our tests, two codes' Grüneisen parameters differed by up to 0.15 for lines above 170 cm⁻¹, and mostly by up to 0.4 for those from 90 to 150, and none under 90 was compared. For a line near 90 cm⁻¹ that pressure softens fast, they were −5.9 and −4.4.", "Polar modes are taken at their transverse frequencies.", "The remaining notes are on the crystal's structure and ground state.", "The gap in r²SCAN is typically 20 to 30% too narrow, by our tests."], "values": {"highest_mode_slope_cm-1_per_GPa": 5.8, "highest_mode_gruneisen_parameter": 0.42, "least_gruneisen_parameter_of_modes_from_50_cm-1": -0.07, "modes": [{"frequency_cm-1": 103, "symmetry": "Ag", "allowed_in": "Raman", "gruneisen_parameter": 1.8, "slope_cm-1_per_GPa": 1.9, "kinetic_energy_and_motion": "Sr 95%"}, {"frequency_cm-1": 108, "symmetry": "Au", "allowed_in": "infrared", "gruneisen_parameter": 2.7, "slope_cm-1_per_GPa": 3.0, "kinetic_energy_and_motion": "Sr 90%"}, {"frequency_cm-1": 108, "symmetry": "Eg", "allowed_in": "Raman", "gruneisen_parameter": 2.0, "slope_cm-1_per_GPa": 2.2, "kinetic_energy_and_motion": "Sr 96%"}, {"frequency_cm-1": 111, "symmetry": "Eu", "allowed_in": "infrared", "gruneisen_parameter": 1.5, "slope_cm-1_per_GPa": 1.8, "kinetic_energy_and_motion": "Sr 89%"}, {"frequency_cm-1": 122, "symmetry": "Ag", "allowed_in": "Raman", "gruneisen_parameter": 2.8, "slope_cm-1_per_GPa": 3.5, "kinetic_energy_and_motion": "Sr 86%"}, {"frequency_cm-1": 132, "symmetry": "Eu", "allowed_in": "infrared", "gruneisen_parameter": 2.4, "slope_cm-1_per_GPa": 3.3, "kinetic_energy_and_motion": "Sr 77%"}, {"frequency_cm-1": 137, "symmetry": "Eg", "allowed_in": "Raman", "gruneisen_parameter": 2.0, "slope_cm-1_per_GPa": 2.8, "kinetic_energy_and_motion": "Sr 92%"}, {"frequency_cm-1": 141, "symmetry": "Au", "allowed_in": "infrared", "gruneisen_parameter": 3.3, "slope_cm-1_per_GPa": 5.0, "kinetic_energy_and_motion": "Sr 46%, O 34%"}, {"frequency_cm-1": 155, "symmetry": "Ag", "allowed_in": "Raman", "gruneisen_parameter": 1.5, "slope_cm-1_per_GPa": 2.5, "kinetic_energy_and_motion": "Sr 89%"}, {"frequency_cm-1": 158, "symmetry": "Au", "allowed_in": "infrared", "gruneisen_parameter": 1.5, "slope_cm-1_per_GPa": 2.5, "kinetic_energy_and_motion": "Sr 66%, Ga 23%"}, {"frequency_cm-1": 162, "symmetry": "Ag", "allowed_in": "Raman", "gruneisen_parameter": 3.3, "slope_cm-1_per_GPa": 5.6, "kinetic_energy_and_motion": "O 81%"}, {"frequency_cm-1": 168, "symmetry": "Eu", "allowed_in": "infrared", "gruneisen_parameter": 1.7, "slope_cm-1_per_GPa": 3.0, "kinetic_energy_and_motion": "O 50%, Ga 25%"}, {"frequency_cm-1": 173, "symmetry": "Eg", "allowed_in": "Raman", "gruneisen_parameter": 1.31, "slope_cm-1_per_GPa": 2.4, "kinetic_energy_and_motion": "Sr 92%"}, {"frequency_cm-1": 190, "symmetry": "Au", "allowed_in": "infrared", "gruneisen_parameter": 2.35, "slope_cm-1_per_GPa": 4.7, "kinetic_energy_and_motion": "O 70%"}, {"frequency_cm-1": 197, "symmetry": "Eu", "allowed_in": "infrared", "gruneisen_parameter": 2.1, "slope_cm-1_per_GPa": 4.3, "kinetic_energy_and_motion": "Sr 46%, O 42%"}, {"frequency_cm-1": 207, "symmetry": "Eg", "allowed_in": "Raman", "gruneisen_parameter": 1.79, "slope_cm-1_per_GPa": 3.9, "kinetic_energy_and_motion": "O 83%; shifts BO₃ groups"}, {"frequency_cm-1": 211, "symmetry": "Ag", "allowed_in": "Raman", "gruneisen_parameter": 2.29, "slope_cm-1_per_GPa": 5.1, "kinetic_energy_and_motion": "O 85%"}, {"frequency_cm-1": 221, "symmetry": "Eg", "allowed_in": "Raman", "gruneisen_parameter": 1.7, "slope_cm-1_per_GPa": 3.9, "kinetic_energy_and_motion": "O 87%"}, {"frequency_cm-1": 223, "symmetry": "Eu", "allowed_in": "infrared", "gruneisen_parameter": 1.85, "slope_cm-1_per_GPa": 4.3, "kinetic_energy_and_motion": "O 64%"}, {"frequency_cm-1": 232, "symmetry": "Au", "allowed_in": "infrared", "gruneisen_parameter": 0.9, "slope_cm-1_per_GPa": 2.2, "kinetic_energy_and_motion": "O 32%, Ga 32%, Sr 24%"}, {"frequency_cm-1": 238, "symmetry": "Eu", "allowed_in": "infrared", "gruneisen_parameter": 1.25, "slope_cm-1_per_GPa": 3.1, "kinetic_energy_and_motion": "O 72%, Sc 16%"}, {"frequency_cm-1": 242, "symmetry": "Au", "allowed_in": "infrared", "gruneisen_parameter": 1.73, "slope_cm-1_per_GPa": 4.4, "kinetic_energy_and_motion": "O 82%"}, {"frequency_cm-1": 244, "symmetry": "Eg", "allowed_in": "Raman", "gruneisen_parameter": 1.55, "slope_cm-1_per_GPa": 4.0, "kinetic_energy_and_motion": "O 87%"}, {"frequency_cm-1": 250, "symmetry": "Ag", "allowed_in": "Raman", "gruneisen_parameter": 1.92, "slope_cm-1_per_GPa": 5.0, "kinetic_energy_and_motion": "O 86%"}, {"frequency_cm-1": 250, "symmetry": "Eu", "allowed_in": "infrared", "gruneisen_parameter": 1.47, "slope_cm-1_per_GPa": 3.9, "kinetic_energy_and_motion": "O 78%; turns BO₃ groups"}, {"frequency_cm-1": 266, "symmetry": "Eg", "allowed_in": "Raman", "gruneisen_parameter": 1.62, "slope_cm-1_per_GPa": 4.5, "kinetic_energy_and_motion": "O 88%"}, {"frequency_cm-1": 275, "symmetry": "Au", "allowed_in": "infrared", "gruneisen_parameter": 1.62, "slope_cm-1_per_GPa": 4.7, "kinetic_energy_and_motion": "O 68%, Ga 19%"}, {"frequency_cm-1": 296, "symmetry": "Ag", "allowed_in": "Raman", "gruneisen_parameter": 1.25, "slope_cm-1_per_GPa": 3.9, "kinetic_energy_and_motion": "O 83%; shifts BO₃ groups"}, {"frequency_cm-1": 304, "symmetry": "Eu", "allowed_in": "infrared", "gruneisen_parameter": 1.07, "slope_cm-1_per_GPa": 3.4, "kinetic_energy_and_motion": "O 64%, Ga 16%; shifts BO₃ groups"}, {"frequency_cm-1": 308, "symmetry": "Au", "allowed_in": "infrared", "gruneisen_parameter": 1.08, "slope_cm-1_per_GPa": 3.5, "kinetic_energy_and_motion": "O 58%, Sc 36%"}, {"frequency_cm-1": 309, "symmetry": "Eg", "allowed_in": "Raman", "gruneisen_parameter": 1.32, "slope_cm-1_per_GPa": 4.3, "kinetic_energy_and_motion": "O 86%; shifts BO₃ groups"}, {"frequency_cm-1": 335, "symmetry": "Eg", "allowed_in": "Raman", "gruneisen_parameter": 1.9, "slope_cm-1_per_GPa": 6.7, "kinetic_energy_and_motion": "O 95%; turns BO₃ groups"}, {"frequency_cm-1": 342, "symmetry": "Eu", "allowed_in": "infrared", "gruneisen_parameter": 1.5, "slope_cm-1_per_GPa": 5.4, "kinetic_energy_and_motion": "O 74%; turns BO₃ groups"}, {"frequency_cm-1": 349, "symmetry": "Ag", "allowed_in": "Raman", "gruneisen_parameter": 0.98, "slope_cm-1_per_GPa": 3.6, "kinetic_energy_and_motion": "O 89%"}, {"frequency_cm-1": 355, "symmetry": "Au", "allowed_in": "infrared", "gruneisen_parameter": 1.3, "slope_cm-1_per_GPa": 4.8, "kinetic_energy_and_motion": "O 77%"}, {"frequency_cm-1": 356, "symmetry": "Eu", "allowed_in": "infrared", "gruneisen_parameter": 1.63, "slope_cm-1_per_GPa": 6.1, "kinetic_energy_and_motion": "O 57%, Sc 26%"}, {"frequency_cm-1": 385, "symmetry": "Au", "allowed_in": "infrared", "gruneisen_parameter": 1.72, "slope_cm-1_per_GPa": 7.0, "kinetic_energy_and_motion": "O 83%; turns BO₃ groups"}, {"frequency_cm-1": 446, "symmetry": "Ag", "allowed_in": "Raman", "gruneisen_parameter": 1.16, "slope_cm-1_per_GPa": 5.4, "kinetic_energy_and_motion": "O 89%; turns BO₃ groups"}, {"frequency_cm-1": 580, "symmetry": "Eg", "allowed_in": "Raman", "gruneisen_parameter": 0.36, "slope_cm-1_per_GPa": 2.2, "kinetic_energy_and_motion": "O 91%; bends BO₃ groups"}, {"frequency_cm-1": 583, "symmetry": "Eu", "allowed_in": "infrared", "gruneisen_parameter": 0.36, "slope_cm-1_per_GPa": 2.2, "kinetic_energy_and_motion": "O 90%; bends BO₃ groups"}, {"frequency_cm-1": 585, "symmetry": "Au", "allowed_in": "infrared", "gruneisen_parameter": 0.31, "slope_cm-1_per_GPa": 1.9, "kinetic_energy_and_motion": "O 90%; bends BO₃ groups"}, {"frequency_cm-1": 594, "symmetry": "Ag", "allowed_in": "Raman", "gruneisen_parameter": 0.38, "slope_cm-1_per_GPa": 2.4, "kinetic_energy_and_motion": "O 92%; bends BO₃ groups"}, {"frequency_cm-1": 605, "symmetry": "Au", "allowed_in": "infrared", "gruneisen_parameter": 0.32, "slope_cm-1_per_GPa": 2.0, "kinetic_energy_and_motion": "O 91%; bends BO₃ groups"}, {"frequency_cm-1": 609, "symmetry": "Eg", "allowed_in": "Raman", "gruneisen_parameter": 0.32, "slope_cm-1_per_GPa": 2.0, "kinetic_energy_and_motion": "O 91%; bends BO₃ groups"}, {"frequency_cm-1": 612, "symmetry": "Ag", "allowed_in": "Raman", "gruneisen_parameter": 0.32, "slope_cm-1_per_GPa": 2.1, "kinetic_energy_and_motion": "O 87%; bends BO₃ groups"}, {"frequency_cm-1": 621, "symmetry": "Eu", "allowed_in": "infrared", "gruneisen_parameter": 0.34, "slope_cm-1_per_GPa": 2.2, "kinetic_energy_and_motion": "O 89%; bends BO₃ groups"}, {"frequency_cm-1": 745, "symmetry": "Eu", "allowed_in": "infrared", "gruneisen_parameter": -0.07, "slope_cm-1_per_GPa": -0.5, "kinetic_energy_and_motion": "B 78%, O 22%; bends BO₃ groups"}, {"frequency_cm-1": 749, "symmetry": "Au", "allowed_in": "infrared", "gruneisen_parameter": -0.04, "slope_cm-1_per_GPa": -0.3, "kinetic_energy_and_motion": "B 77%, O 23%; bends BO₃ groups"}, {"frequency_cm-1": 759, "symmetry": "Eg", "allowed_in": "Raman", "gruneisen_parameter": -0.01, "slope_cm-1_per_GPa": -0.1, "kinetic_energy_and_motion": "B 76%, O 24%; bends BO₃ groups"}, {"frequency_cm-1": 765, "symmetry": "Ag", "allowed_in": "Raman", "gruneisen_parameter": 0.02, "slope_cm-1_per_GPa": 0.1, "kinetic_energy_and_motion": "B 74%, O 26%; bends BO₃ groups"}, {"frequency_cm-1": 926, "symmetry": "Au", "allowed_in": "infrared", "gruneisen_parameter": 0.28, "slope_cm-1_per_GPa": 2.7, "kinetic_energy_and_motion": "O 98%; stretches B–O symmetrically"}, {"frequency_cm-1": 930, "symmetry": "Eg", "allowed_in": "Raman", "gruneisen_parameter": 0.32, "slope_cm-1_per_GPa": 3.1, "kinetic_energy_and_motion": "O 99%; stretches B–O symmetrically"}, {"frequency_cm-1": 937, "symmetry": "Eu", "allowed_in": "infrared", "gruneisen_parameter": 0.31, "slope_cm-1_per_GPa": 3.1, "kinetic_energy_and_motion": "O 99%; stretches B–O symmetrically"}, {"frequency_cm-1": 945, "symmetry": "Ag", "allowed_in": "Raman", "gruneisen_parameter": 0.3, "slope_cm-1_per_GPa": 3.0, "kinetic_energy_and_motion": "O 99%; stretches B–O symmetrically"}, {"frequency_cm-1": 1197, "symmetry": "Eg", "allowed_in": "Raman", "gruneisen_parameter": 0.4, "slope_cm-1_per_GPa": 5.0, "kinetic_energy_and_motion": "B 76%, O 24%; stretches B–O antisymmetrically"}, {"frequency_cm-1": 1208, "symmetry": "Au", "allowed_in": "infrared", "gruneisen_parameter": 0.38, "slope_cm-1_per_GPa": 4.8, "kinetic_energy_and_motion": "B 77%, O 23%; stretches B–O antisymmetrically"}, {"frequency_cm-1": 1232, "symmetry": "Eu", "allowed_in": "infrared", "gruneisen_parameter": 0.27, "slope_cm-1_per_GPa": 3.5, "kinetic_energy_and_motion": "B 74%, O 26%; stretches B–O antisymmetrically"}, {"frequency_cm-1": 1284, "symmetry": "Eg", "allowed_in": "Raman", "gruneisen_parameter": 0.38, "slope_cm-1_per_GPa": 5.2, "kinetic_energy_and_motion": "B 73%, O 27%; stretches B–O antisymmetrically"}, {"frequency_cm-1": 1290, "symmetry": "Eu", "allowed_in": "infrared", "gruneisen_parameter": 0.51, "slope_cm-1_per_GPa": 6.9, "kinetic_energy_and_motion": "B 73%, O 27%; stretches B–O antisymmetrically"}, {"frequency_cm-1": 1296, "symmetry": "Ag", "allowed_in": "Raman", "gruneisen_parameter": 0.26, "slope_cm-1_per_GPa": 3.5, "kinetic_energy_and_motion": "B 73%, O 27%; stretches B–O antisymmetrically"}, {"frequency_cm-1": 1303, "symmetry": "Au", "allowed_in": "infrared", "gruneisen_parameter": 0.4, "slope_cm-1_per_GPa": 5.4, "kinetic_energy_and_motion": "B 73%, O 27%; stretches B–O antisymmetrically"}, {"frequency_cm-1": 1320, "symmetry": "Ag", "allowed_in": "Raman", "gruneisen_parameter": 0.42, "slope_cm-1_per_GPa": 5.8, "kinetic_energy_and_motion": "B 69%, O 31%; stretches B–O antisymmetrically"}], "bulk_modulus_GPa": 95, "percent_change_of_axes_for_1_percent_of_volume": {"a": 0.4, "c": 0.2}}, "structure": {"cell": {"a": 12.069, "c": 9.051}, "sites": [["Sr", "18f", 0.0404, 0.4721, 0.3053], ["Sc", "3a", 0, 0, 0], ["Ga", "3b", 0, 0, 0.5], ["B", "18f", 0.0559, 0.1883, 0.2367], ["O", "18f", 0.0091, 0.264, 0.188], ["O", "18f", 0.0292, 0.8766, 0.1428], ["O", "18f", 0.0463, 0.157, 0.3853]], "relaxed_in": "r²SCAN", "starting_structure": "a calculated one from the Materials Cloud three-dimensional crystals database, as copied in the data set Massive Atomic Diversity"}, "ground_state": {"method": "r²SCAN", "program": "dft", "energy_above_hull_meV_per_atom": 0, "magnetic_order": "none"}, "notes_on_the_results": {"notes": ["A separate calculation of its harmonic spectrum, by frozen waves, found no imaginary mode at its own wavevectors."]}, "run_times": {"this_property": ["r²SCAN relaxation in a fixed cell, 5 runs (32 atoms, 100 k-points): from 9 s (1 step) to 28 s (5 steps) on 16 vCPUs (AMD EPYC), summing to 97 s.", "r²SCAN DFPT Γ-point phonons with their ground state, 3 runs (32 atoms, 3×3×3 k-mesh): 43 to 51 s each on 16 vCPUs (AMD EPYC), summing to 2.3 min.", "Together these used 63 vCPU-minutes."]}}